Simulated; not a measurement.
{"formula": "PuCoSb", "space_group": "F-43m", "property": "relaxed structure and formation energy", "method": {"name": "r²SCAN", "program": "dft", "known_error": "On compounds of Pa to Cm in our tests, with or without rVV10, it missed over 50 measured formation enthalpies by 0.07 to 0.08 eV per atom and 147 volumes by 2.2% on average."}, "notes": ["A learned potential took the relaxation's first steps, and DFT finished it. No distortion of lower symmetry was looked for, except any that an order of spins or orbitals brings, so the crystal may be unstable against one.", "The values with spin–orbit coupling rest on a further run, with no atom moved and the spins started along c. All the others leave it out. With Pa to Cm we haven't tested the coupling's effect on the formation energy against measurement, and it can differ much between functionals and between programs.", "The hull is built from a list of measured and predicted phases of these elements, in the same method. Most of those were relaxed by a learned potential and then loosely by DFT, which in a few left the potential's cell as it was.", "In our tests the cohesive energies of 22 transition metals missed by 0.4 eV per atom on average, and a compound carries its elements' errors in proportion.", "In our tests the cohesive energies of Th to Cm missed by up to 1 eV per atom.", "The density takes Pu's mass number as 244.", "Our list of phases has no other structure of this formula, so none was compared.", "r²SCAN puts the magnetic metals Cr, Fe and Co too low in energy beside many of their compounds, so one that has been made can seem unstable, most of all where that element is among its competing phases. In our tests, the formation energies of CoSb, Co₂P, Zr₂Co, HfCo₂, FeGe, FeSi and Cr₃Si lay about 0.1 to 0.2 eV per atom above measured ones, but those of Pt's alloys with Cr or Fe (CrPt₃, FePt, FePt₃ and Fe₃Pt) lay about as far below.", "A partly filled 5f shell has several states in r²SCAN, and a calculation can end in one that is up to 0.1 eV per atom above the lowest, with another gap and another ranking of the magnetic orders.", "The moments on plutonium are the spins alone, without the orbital moment, which opposes the spin and is usually as large or larger. The real moments on plutonium, and their order, may be quite different, or they may vanish. With five 5f electrons plutonium's real moment is about 1 μB at most, and with six it is zero, so a larger spin here doesn't mean a larger real moment.", "Plutonium has no stable isotope, so this crystal is radioactive.", "Its two gaps alone don't show whether spin–orbit coupling has inverted the bands.", "r²SCAN's large moments can open a gap in a chalcogenide or pnictide of Fe, Co or Ni that is really a metal, as FeSe is, though a real gap may also be over twice as wide.", "r²SCAN can choose the wrong magnetic order, or give one to a crystal that really has none."], "values": {"formation_energy_eV_per_atom": -0.557, "energy_above_hull_meV_per_atom": 126, "cohesive_energy_eV_per_atom": 4.06, "band_gap_eV": 0.13, "gap_is_direct": false, "least_direct_gap_eV": 0.15, "density_g_per_cm3": 10.81, "volume_Å3_per_atom": 21.76, "magnetic_order": "ferrimagnetic", "kind_of_order_is_decided_in_this_method": true, "net_moment_μB_per_formula_unit": 4.0, "formation_energy_with_spin_orbit_eV_per_atom": -0.567, "band_gap_with_spin_orbit_eV": 0.05, "dimensions_of_bonding": 3, "is_polar": false, "nearest_neighbours_Å": {"Co–Sb": 2.77, "Pu–Co": 2.77}, "neighbours": {"Pu": "4 Co at 2.77 Å and 6 Sb at 3.20 Å", "Co": "4 Pu at 2.77 Å and 4 Sb at 2.77 Å", "Sb": "4 Co at 2.77 Å and 6 Pu at 3.20 Å"}, "lowest_mixture_of_other_formulas": [{"formula": "PuSb", "space_group": "Fm-3m", "share_of_atoms": 0.667, "formation_energy_eV_per_atom": -1.025, "structure_is_from": "the Materials Project"}, {"formula": "Co", "share_of_atoms": 0.333}], "energy_above_that_mixture_meV_per_atom": 126}, "structure": {"cell": {"a": 6.392}, "sites": [["Pu", "4a", 0, 0, 0], ["Co", "4c", 0.25, 0.25, 0.25], ["Sb", "4b", 0.5, 0.5, 0.5]], "relaxed_in": "r²SCAN", "before_relaxation": {"source": "a calculated one from the Alexandria database", "space_group": "F-43m", "cell": {"a": 6.373}, "sites": [["Pu", "4a", 0, 0, 0], ["Co", "4c", 0.25, 0.25, 0.25], ["Sb", "4b", 0.5, 0.5, 0.5]]}}, "notes_on_the_results": {"notes": ["The formation energy is relative to distorted δ-Pu (not its usual form, antiferromagnetic in r²SCAN, unlike the real metal), ferromagnetic fcc Co (lower in r²SCAN than its usual form) and rhombohedral Sb.", "The band gap runs from the top of the valence bands at Γ in the minority spin to the bottom of the conduction bands at Γ in the other. The least direct gap within one spin lies at Γ."]}, "run_times": {"relaxation_and_ground_state": ["The learned potential PET-OMat, first guess at the structure, which DFT may not use (3 atoms): 7 s on 4 vCPUs (AMD EPYC).", "r²SCAN single point, 15 runs (spin-polarised): from 8 s (3 atoms, 7×7×7 k-mesh, light settings) to 10 min (12 atoms, 108 k-points, light settings) on 4 vCPUs (Intel Xeon), summing to 21 min.", "r²SCAN relaxation (3 atoms, 7×7×7 k-mesh, spin-polarised, 4 steps): 37 s on 4 vCPUs (Intel Xeon).", "r²SCAN relaxation, 2 runs (6 atoms, 256 k-points, spin-polarised, 7 steps): 34 to 36 s each on 16 vCPUs (AMD EPYC).", "r²SCAN single point with band energies, 3 runs (3 atoms, spin-polarised): from 12 s (6×6×6 k-mesh, bands at 13 k-points) to 20 s (8×8×8 k-mesh, bands at 72 k-points) on 4 vCPUs (Intel Xeon), summing to 46 s.", "r²SCAN+SOC single point with band energies, 2 runs (3 atoms, 6×6×6 k-mesh): 67 s (bands at 13 k-points) and 1.8 min (with a search for the band edges over many further k-points) on 4 vCPUs (Intel Xeon).", "Together these used 2.0 vCPU-hours."]}}